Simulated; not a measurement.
{"formula": "Sr2CoTaO6", "space_group": "Fm-3m", "property": "spin–orbit splittings at the band edges", "method": {"name": "r²SCAN with spin–orbit coupling", "program": "dft", "known_error": "In our tests on 11 semiconductors with no atom heavier than tellurium, r²SCAN's split-off energies were typically 5% under the measured ones (in Carrier and Wei, arXiv:cond-mat/0403409), while its gaps are usually too narrow, and its spin splittings have had only one test against measurement (Sakano et al., arXiv:1205.3005)."}, "notes": ["The bands, and so the gap, were made self-consistent with spin–orbit coupling, with no atom moved.", "The crystal has an inversion, which with time reversal keeps every level twofold, so no band's spins are split.", "The remaining notes are on the crystal's structure and ground state.", "In a compound of low-spin Fe, Co or Ni without moments, the gap in r²SCAN+U can be too wide as well as too narrow."], "values": {"r²SCAN_gap_without_the_coupling_eV": 1.69, "r²SCAN_gap_with_the_coupling_eV": 1.65, "valence_top_at": "X", "conduction_bottom_at": "Γ", "valence_spin_splitting_meV": 0, "valence_spin_splitting_coefficient_α_eV_Å": 0, "conduction_spin_splitting_meV": 0, "conduction_spin_splitting_coefficient_α_eV_Å": 0}, "structure": {"cell": {"a": 7.773}, "sites": [["Sr", "8c", 0.25, 0.25, 0.25], ["Co", "4a", 0, 0, 0], ["Ta", "4b", 0.5, 0.5, 0.5], ["O", "24e", 0.2464, 0, 0]], "relaxed_in": "r²SCAN+U (U = 2.3 eV on Co)", "starting_structure": "a calculated one from the Open Quantum Materials Database"}, "ground_state": {"method": "r²SCAN+U", "program": "dft", "energy_above_hull_meV_per_atom": 0, "magnetic_order": "none"}, "notes_on_the_results": {"notes": ["Without the coupling, neither edge is a threefold level that lies clear of the other bands, so no split-off energy is given."]}, "run_times": {"this_property": ["r²SCAN single point, 2 runs (10 atoms): 2 s (5×5×5 k-mesh) and 3 s (7×7×7 k-mesh) on 4 vCPUs (AMD EPYC).", "r²SCAN single point with band energies, 2 runs (10 atoms, 5×5×5 k-mesh): 2 s (bands at 6 k-points) and 3 s (bands at 33 k-points) on 4 vCPUs (AMD EPYC).", "r²SCAN+SOC single point with band energies (10 atoms, 5×5×5 k-mesh, with a search for the band edges): 15 s on 16 vCPUs (AMD EPYC).", "Together these used 4.7 vCPU-minutes."]}}